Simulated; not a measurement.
{"step": "POF3* → PF2O* + F*", "face": "Rh(211)", "about": "Part of a network of reactions for the thermal atomic layer deposition of Rh on itself. The slab was cut from the crystal at rev-vdW-DF2's lattice (a = 3.811 Å), and is 8.4 Å thick, with its lowest 50% of atoms held. It has (111) terraces three atoms wide, between (100) steps. In rev-vdW-DF2's tests of this slab with Cl, CO and an adatom, a finer k-mesh than the energies' moved an energy of adsorption by up to 0.02 eV (1.3%), a wider cell (where the site was the same) by 0.006 eV (0.4%), and more held layers by 0.03 eV (1.7%), where the percentages are of those energies' mean size. The clean slab has no moment in rev-vdW-DF2, but r²SCAN+rVV10 has a magnetic state that is 2 meV an atom lower, which isn't used.", "method": "Plane-wave PAW DFT in our DFT code. rev-vdW-DF2 made the structures and vibrations, from starts that learned potentials proposed, and r²SCAN+rVV10, optB88-vdW and RPBE are single points on those structures. optB88-vdW is close kin to rev-vdW-DF2, so their agreement shows little, and RPBE has no dispersion, so it binds large fragments too weakly. A star marks what is adsorbed. Each fragment is alone in its cell on a clean face, where a film that grows is crowded and rough. Energies are electronic, with no zero-point energy unless they say so. The slab is Rh72, with its lowest 36 atoms held, in a cell of 1.07 nm² by 25 Å, with a dipole correction. Its k-mesh is 2×2 shifted for structures and 3×3 for energies, which are extrapolated from a Gaussian smearing of 0.2 eV. Each energy had a search for lower electronic states. rev-vdW-DF2's also tested for a magnet, and the other methods have spin only where it found one. Wavenumbers are with the slab held still, so by the reduced mass the stretch of a bond to one of its atoms is too low, by up to about half where that atom is much the lighter. Reactants and products are each at their lowest found, and apart, from runs that aren't among those timed here. Free molecules and solids were relaxed in rev-vdW-DF2 too, in cells and meshes of their own, and each method has one cutoff for them and the slab. Atoms count as bonded within 1.22 times the sum of their covalent radii plus 0.1 Å, and hollows of different stacking aren't told apart.", "search": "The learned potential PET-MAD began 18 scans and 40 guesses with the bonds half made, and refined the lowest, which it also tried at 24 other places. Another learned potential climbed from 32 copies of the lowest tops. DFT tried 3 of the lowest paths, and a lower one may exist. Moves between sites and conformers are taken to be faster than the step. One calculator jumped between all these structures, which is the likely cause of any warning on its trajectory's energy.", "known_errors": ["Against 15 barriers of small molecules on Ru, Rh, Ir and NiAl, derived from measurements (three are those of functionals that match molecular beams, one of them RPBE), the mean absolute error was 0.41 eV (46% of the mean size) in rev-vdW-DF2, 0.50 (55%) in r²SCAN+rVV10, 0.35 (39%) in optB88-vdW and 0.16 (18%) in RPBE. On average rev-vdW-DF2 put the 7 from the gas 0.56 eV (77%) too low, the 5 splittings on the surface 0.29 eV (31%) too low and the 3 recombinations 0.28 eV (22%) too high. In rev-vdW-DF2, 29 differences between them of over 0.2 eV (0.87 on average) were 58% off, and 86% had the right sign. So rev-vdW-DF2 missed our pass mark (0.2 eV and 25%, with differences under 50% off and 85% right in sign). RPBE met it. Trends between faces are barely tested. No measured case had a halogen, a precursor or a large ligand, or was on Mo or a silicide.", "A random 162 steps were searched again on PET-MAD alone, about three times as hard and from another seed. In rev-vdW-DF2 its top was over 0.1 eV lower (about 14% of a typical barrier) in 24, and that much higher in 11. Only 10 of the lower ones were converged saddles that lead to the products, and those were at most 0.5 eV lower.", "As a test of the program alone, VASP made r²SCAN+rVV10 single points on the same structures for 1099 steps of smaller fragments without spin. Its barriers differed from our DFT code's by a mean 0.004 eV (0.6% of their mean size), and by at most 0.03."], "outcome": "The top is a saddle that was converged on DFT's forces, with a negative curvature along its mode. DFT relaxations from its two sides gave the structures before and after it. Those could stop at 0.05 eV/Å, so either may be a shelf and no true minimum.", "top_above_the_reactants_eV": {"rev-vdW-DF2": 0.21, "r²SCAN+rVV10": 0.14, "optB88-vdW": 0.16, "RPBE": 0.45, "range": "0.31 eV, 129% of their mean size (0.07 eV without RPBE)"}, "top_above_the_free_molecule_eV": {"rev-vdW-DF2": -0.65, "r²SCAN+rVV10": -0.91, "optB88-vdW": -0.73, "RPBE": 0.5, "range": "1.41 eV, 202% of their mean size (0.26 eV without RPBE)", "signs": "differ, but only by RPBE's"}, "reaction_energy_eV": {"rev-vdW-DF2": -1.0, "r²SCAN+rVV10": -1.14, "optB88-vdW": -1.02, "RPBE": -0.9, "range": "0.24 eV, 24% of their mean size (0.14 eV without RPBE)", "signs": "agree"}, "rates": {"about": "By transition-state theory, at kT/h over the highest in free energy of the top and the two sides, with no tunnelling, diffusion or count of equivalent paths. Where two fragments meet, a constant is per site, and is to be multiplied by both coverages. The adsorbate's atoms vibrate harmonically on a rigid slab, with imaginary modes and those under 50 cm⁻¹ raised to that, which understates the entropy of what is loosely bound.", "°C": [200, 300, 400], "forward": {"rev-vdW-DF2_zero_point_change_to_the_top_eV": -0.04, "rev-vdW-DF2_prefactor_over_the_top_at_300_°C_per_s": "4.4e+12", "log10_rate_constant_per_s": {"rev-vdW-DF2": [10.8, 11.1, 11.4], "r²SCAN+rVV10": [11.5, 11.8, 11.9], "optB88-vdW": [11.3, 11.6, 11.8], "RPBE": [8.2, 9.0, 9.6], "range": [3.3, 2.8, 2.3], "range_without_RPBE": [0.7, 0.7, 0.5]}}, "backward": {"rev-vdW-DF2_zero_point_change_to_the_top_eV": -0.01, "rev-vdW-DF2_prefactor_over_the_top_at_300_°C_per_s": "1.9e+12", "log10_rate_constant_per_s": {"rev-vdW-DF2": [-0.5, 1.8, 3.3], "r²SCAN+rVV10": [-1.2, 1.1, 2.8], "optB88-vdW": [-0.1, 2.0, 3.6], "RPBE": [-2.0, 0.5, 2.3], "range": [1.9, 1.5, 1.3], "range_without_RPBE": [1.1, 0.9, 0.8]}}, "from_the_gas": {"about": "Of an ideal gas that is trapped at every collision, and then either leaves or takes this step, on 15 sites a nm².", "collisions_per_site_and_s_at_10_Pa": [7900.0, 7200.0, 6600.0], "log10_chance_per_collision": {"rev-vdW-DF2": [0.0, 0.0, -0.1], "r²SCAN+rVV10": [0.0, 0.0, 0.0], "optB88-vdW": [0.0, 0.0, 0.0], "RPBE": [-9.5, -8.5, -7.7], "range": [9.5, 8.5, 7.7], "range_without_RPBE": [0.0, 0.0, 0.1]}}}, "in_rev-vdW-DF2": {"apart": {"POF3*": "O to 2 Rh; P to 1 Rh", "F*": "F to 2 Rh", "PF2O*": "O to 2 Rh; P to 1 Rh"}, "along_the_path": {"before": {"eV_against_the_top_on_the_structures_mesh": -0.03, "parting_P2–F3_Å": 1.73, "bonded": "O to 2 Rh; P to 1 Rh"}, "top": {"eV_against_the_top_on_the_structures_mesh": 0.0, "parting_P2–F3_Å": 1.93, "bonded": "O to 2 Rh; P to 1 Rh; F to 1 Rh"}, "after": {"eV_against_the_top_on_the_structures_mesh": -0.65, "parting_P2–F3_Å": 4.24, "bonded": "O to 2 Rh; P to 1 Rh; F to 2 Rh"}}, "at_the_top": {"bonds_to_the_slab_Å": {"O1–Rh(s)": [2.14, 2.26], "P2–Rh(s)": [2.32], "F3–Rh(s)": [2.34]}, "own_bonds_Å": {"O1–P2": 1.61, "P2–F3": 1.93, "P2–F4": 1.58, "P2–F5": 1.66}, "bader_charge_e": -0.94, "bader_charges_e": {"O1": -1.26, "P2": 2.61, "F3": -0.7, "F4": -0.78, "F5": -0.8}, "work_function_eV": {"clean": 5.15, "with_it": 5.72}, "d_band_centre_of_the_bonded_atoms_when_clean_eV": -1.73, "largest_move_of_a_slab_atom_Å": 0.14, "wavenumbers_cm-1": "116i 84 88 124 134 172 240 280 331 418 458 513 598 733 831", "structure_Å": "O1 0.00 0.00 1.23; P2 1.07 1.20 1.24; F3 -0.36 2.48 1.09; F4 1.14 1.76 2.71; F5 2.36 0.19 1.57; Rh(s) -1.77 -0.20 0.05; Rh(s) 0.35 -1.90 0.06; Rh(s) 2.03 2.25 -0.60; Rh(s) -0.03 3.99 -0.67"}}, "notes": ["No barrier was sought between the gas and its adsorbed state."], "run_times": ["a search for a fragment's poses with the learned potential PET-MAD (77 atoms): 998 s on 16 vCPUs (Intel Xeon).", "a search for a step's saddles with the learned potential PET-MAD (77 atoms): 2,103 s on 16 vCPUs (Intel Xeon).", "rev-vdW-DF2 search for a saddle and its ends in our DFT code, with the learned potential PET-MAD choosing the steps (77 atoms): 1,626 s on 16 vCPUs (AMD EPYC).", "rev-vdW-DF2 relaxation of a slab in our DFT code (72 atoms): 34 s on 16 vCPUs (AMD EPYC).", "rev-vdW-DF2 single point on a slab in our DFT code, with a search for lower electronic states, 3 runs (72 to 77 atoms): 25 to 363 s each on 16 vCPUs (AMD EPYC).", "r²SCAN+rVV10 single point on a slab in our DFT code, with a search for lower electronic states, 2 runs (72 to 77 atoms): 122 to 160 s each on 16 vCPUs (AMD EPYC).", "optB88-vdW single point on a slab in our DFT code, with a search for lower electronic states, 2 runs (72 to 77 atoms): 38 to 46 s each on 16 vCPUs (AMD EPYC).", "RPBE single point on a slab in our DFT code, with a search for lower electronic states, 2 runs (72 to 77 atoms): 29 to 46 s each on 16 vCPUs (AMD EPYC).", "searches for saddles and their ends with a learned potential, and not DFT (77 atoms): 18 s on one shared H100.", "rev-vdW-DF2 force constants of an adsorbate by finite differences in our DFT code (77 atoms): 1,508 s on 16 vCPUs (Intel Xeon)."]}